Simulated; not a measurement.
{"formula": "RbBeSnBr5", "space_group": "C2/c", "property": "Mössbauer parameters", "of": {"nucleus": "119Sn"}, "method": {"name": "r²SCAN+rVV10", "program": "dft", "known_error": "In our tests its isomer shifts missed 27 measured ones by 0.12 mm/s on average, and its splittings were typically a quarter off, and too large for tin(II)."}, "notes": ["The parameters are for atoms at rest. Velocities are for the γ ray of 23.87 keV. The splitting has the sign of eQVzz, for the excited level's tabulated quadrupole moment Q of −132 mb (Stone, IAEA, INDC(NDS)-0833, 2021).", "The isomer shift is against CaSnO₃ or SnO₂, from the density at the nucleus by a straight line that is fitted to the measured shifts of 27 sites. How well it ranks similar crystals hasn't been tested.", "Spin–orbit coupling is left out, which can move the gradients at and beside Sn. In our tests it moved some heavy elements' by next to nothing, and Bi's in Bi₂Se₃ by over half.", "The remaining notes are on the crystal's structure and ground state.", "The gap of a halide in r²SCAN+rVV10 is typically 25 to 35% too narrow, by our tests."], "structure": {"cell": {"a": 9.352, "b": 12.548, "c": 10.054, "beta": 115.6}, "sites": [["Rb", "4e", 0, 0.3626, 0.25], ["Be", "4e", 0, 0.6893, 0.25], ["Sn", "4a", 0, 0, 0], ["Br", "4e", 0, 0.1026, 0.25], ["Br", "8f", 0.1197, 0.2147, 0.6458], ["Br", "8f", 0.1701, 0.4113, 0.9311]], "relaxed_in": "r²SCAN+rVV10", "starting_structure": "a calculated one from the Alexandria database"}, "values": {"sites": {"Sn": {"isomer_shift_mm_per_s": 4.23, "quadrupole_splitting_mm_per_s": 0.92, "Vzz_1e21_V_per_m2": -10.9, "asymmetry": 0.28, "Vzz_axis": "towards a neighbouring Br"}}}, "ground_state": {"method": "r²SCAN+rVV10", "program": "dft", "energy_above_hull_meV_per_atom": 68, "magnetic_order": "none"}, "notes_on_the_results": {"notes": ["By Löwdin's projections, Sn's valence shell holds 1.95 s and 1.43 p electrons, of which the p orbital along the axis of Vzz holds 0.53 electrons, and the two across it 0.45 each on average. These counts move charge from anions to cations, so they compare only between sites with like neighbours, and to about 0.03 electron. In our tests an imbalance of under 0.2 electron followed the gradient poorly. In a few test crystals an s electron was worth about +3.6 mm/s of shift, and a p electron −0.4."]}, "run_times": {"this_property": ["r²SCAN+rVV10 single point with electric field gradients (16 atoms, 84 k-points): 7 s on 16 vCPUs (AMD EPYC).", "r²SCAN+rVV10 single point (16 atoms, 84 k-points): 19 s on 16 vCPUs (Intel Xeon).", "Together these used 6.9 vCPU-minutes."]}}